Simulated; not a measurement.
{"step": "CH2CHCH* → CH2CCH* + H*", "face": "Rh(100)", "about": "Part of a network of reactions for the thermal atomic layer deposition of Rh on itself. The slab was cut from the crystal at rev-vdW-DF2's lattice (a = 3.811 Å), and is 7.6 Å thick, with its lowest 60% of atoms held. In rev-vdW-DF2 its surface energy is 14% above that of the lowest face that was tried, (111). In rev-vdW-DF2's tests of this slab with Cl, CO and an adatom, a finer k-mesh than the energies' moved an energy of adsorption by up to 0.01 eV (0.6%), a wider cell (where the site was the same) by 0.007 eV (0.4%), and more held layers by 0.02 eV (1.1%), where the percentages are of those energies' mean size.", "method": "Plane-wave PAW DFT in our DFT code. rev-vdW-DF2 made the structures and vibrations, from starts that learned potentials proposed, and r²SCAN+rVV10, optB88-vdW and RPBE are single points on those structures. optB88-vdW is close kin to rev-vdW-DF2, so their agreement shows little, and RPBE has no dispersion, so it binds large fragments too weakly. A star marks what is adsorbed. Each fragment is alone in its cell on a clean face, where a film that grows is crowded and rough. Energies are electronic, with no zero-point energy unless they say so. The slab is Rh80, with its lowest 48 atoms held, in a cell of 1.16 nm² by 22.5 Å, with a dipole correction. Its k-mesh is 2×2 shifted for structures and 3×3 for energies, which are extrapolated from a Gaussian smearing of 0.2 eV. Each energy had a search for lower electronic states. rev-vdW-DF2's also tested for a magnet, and the other methods have spin only where it found one. Wavenumbers are with the slab held still, so by the reduced mass the stretch of a bond to one of its atoms is too low, by up to about half where that atom is much the lighter. Reactants and products are each at their lowest found, and apart, from runs that aren't among those timed here. Atoms count as bonded within 1.22 times the sum of their covalent radii plus 0.1 Å, and hollows of different stacking aren't told apart.", "search": "The learned potential PET-MAD began 18 scans and 40 guesses with the bonds half made, and refined the lowest, which it also tried at 24 other places. Another learned potential climbed from 32 copies of the lowest tops. DFT tried 1 of the lowest paths, and a lower one may exist. Moves between sites and conformers are taken to be faster than the step. One calculator jumped between all these structures, which is the likely cause of any warning on its trajectory's energy.", "known_errors": ["Against 15 barriers of small molecules on Ru, Rh, Ir and NiAl, derived from measurements (three are those of functionals that match molecular beams, one of them RPBE), the mean absolute error was 0.41 eV (46% of the mean size) in rev-vdW-DF2, 0.50 (55%) in r²SCAN+rVV10, 0.35 (39%) in optB88-vdW and 0.16 (18%) in RPBE. On average rev-vdW-DF2 put the 7 from the gas 0.56 eV (77%) too low, the 5 splittings on the surface 0.29 eV (31%) too low and the 3 recombinations 0.28 eV (22%) too high. In rev-vdW-DF2, 29 differences between them of over 0.2 eV (0.87 on average) were 58% off, and 86% had the right sign. So rev-vdW-DF2 missed our pass mark (0.2 eV and 25%, with differences under 50% off and 85% right in sign). RPBE met it. Trends between faces are barely tested. No measured case had a halogen, a precursor or a large ligand, or was on Mo or a silicide.", "A random 162 steps were searched again on PET-MAD alone, about three times as hard and from another seed. In rev-vdW-DF2 its top was over 0.1 eV lower (about 14% of a typical barrier) in 24, and that much higher in 11. Only 10 of the lower ones were converged saddles that lead to the products, and those were at most 0.5 eV lower.", "As a test of the program alone, VASP made r²SCAN+rVV10 single points on the same structures for 1099 steps of smaller fragments without spin. Its barriers differed from our DFT code's by a mean 0.004 eV (0.6% of their mean size), and by at most 0.03."], "outcome": "The top is a saddle that was converged on DFT's forces, with a negative curvature along its mode. DFT relaxations from its two sides gave the structures before and after it. Those could stop at 0.05 eV/Å, so either may be a shelf and no true minimum.", "top_above_the_reactants_eV": {"rev-vdW-DF2": 0.24, "r²SCAN+rVV10": 0.25, "optB88-vdW": 0.29, "RPBE": 0.26, "range": "0.05 eV, 19% of their mean size (0.05 eV without RPBE)"}, "reaction_energy_eV": {"rev-vdW-DF2": -0.34, "r²SCAN+rVV10": -0.38, "optB88-vdW": -0.31, "RPBE": -0.32, "range": "0.07 eV, 21% of their mean size (0.07 eV without RPBE)", "signs": "agree"}, "rates": {"about": "By transition-state theory, at kT/h over the highest in free energy of the top and the two sides, with no tunnelling, diffusion or count of equivalent paths. Where two fragments meet, a constant is per site, and is to be multiplied by both coverages. The adsorbate's atoms vibrate harmonically on a rigid slab, with imaginary modes and those under 50 cm⁻¹ raised to that, which understates the entropy of what is loosely bound.", "°C": [200, 300, 400], "forward": {"rev-vdW-DF2_zero_point_change_to_the_top_eV": -0.12, "rev-vdW-DF2_prefactor_over_the_top_at_300_°C_per_s": "6.0e+12", "log10_rate_constant_per_s": {"rev-vdW-DF2": [11.4, 11.7, 11.9], "r²SCAN+rVV10": [11.3, 11.6, 11.8], "optB88-vdW": [10.9, 11.3, 11.6], "RPBE": [11.2, 11.5, 11.8], "range": [0.5, 0.4, 0.3], "range_without_RPBE": [0.5, 0.4, 0.3]}}, "backward": {"rev-vdW-DF2_zero_point_change_to_the_top_eV": 0.0, "rev-vdW-DF2_prefactor_over_the_top_at_300_°C_per_s": "5.5e+12", "log10_rate_constant_per_s": {"rev-vdW-DF2": [6.5, 7.7, 8.4], "r²SCAN+rVV10": [6.0, 7.2, 8.0], "optB88-vdW": [6.4, 7.5, 8.3], "RPBE": [6.6, 7.7, 8.5], "range": [0.6, 0.5, 0.5], "range_without_RPBE": [0.5, 0.5, 0.4]}}}, "in_rev-vdW-DF2": {"apart": {"CH2CHCH*": "C to 2 Rh (×2); C to 1 Rh; H to 1 Rh", "CH2CCH*": "C to 2 Rh (×2); C to 1 Rh", "H*": "H to 2 Rh"}, "along_the_path": {"before": {"eV_against_the_top_on_the_structures_mesh": -0.21, "parting_C3–H4_Å": 1.15, "bonded": "C to 2 Rh (×2); H to 1 Rh; C to 1 Rh"}, "top": {"eV_against_the_top_on_the_structures_mesh": 0.0, "parting_C3–H4_Å": 1.56, "bonded": "C to 2 Rh (×2); H to 1 Rh; C to 1 Rh"}, "after": {"eV_against_the_top_on_the_structures_mesh": -0.53, "parting_C3–H4_Å": 3.33, "bonded": "C to 2 Rh (×2); H to 2 Rh; C to 1 Rh"}}, "at_the_top": {"bonds_to_the_slab_Å": {"C1–Rh(s)": [2.03, 2.06], "C3–Rh(s)": [2.1, 2.14], "H4–Rh(s)": [1.62], "C5–Rh(s)": [2.15]}, "own_bonds_Å": {"C1–H2": 1.1, "C1–C3": 1.44, "C3–C5": 1.43, "C5–H6": 1.09, "C5–H7": 1.09}, "bader_charge_e": -0.31, "bader_charges_e": {"C1": -0.21, "H2": 0.06, "C3": -0.18, "H4": 0.01, "C5": -0.09, "H6": 0.05, "H7": 0.05}, "work_function_eV": {"clean": 5.37, "with_it": 4.96}, "d_band_centre_of_the_bonded_atoms_when_clean_eV": -1.69, "largest_move_of_a_slab_atom_Å": 0.15, "wavenumbers_cm-1": "753i 177 223 322 378 418 487 536 587 673 699 887 919 1030 1065 1297 1415 1856 2947 3009 3098", "structure_Å": "C1 0.00 0.00 1.50; H2 0.02 -0.58 2.44; C3 0.04 1.44 1.55; H4 -1.34 2.15 1.76; C5 0.99 2.26 2.21; H6 1.78 1.79 2.80; H7 0.72 3.28 2.51; Rh(s) 1.37 -0.60 0.08; Rh(s) -1.31 -0.62 0.08; Rh(s) 1.46 2.14 0.11; Rh(s) -1.37 2.11 0.14"}}, "run_times": ["a search for a fragment's poses with the learned potential PET-MAD (87 atoms): 477 s on 16 vCPUs (Intel Xeon).", "a search for a step's saddles with the learned potential PET-MAD (87 atoms): 614 s on 16 vCPUs (AMD EPYC).", "rev-vdW-DF2 search for a saddle and its ends in our DFT code, with the learned potential PET-MAD choosing the steps (87 atoms): 785 s on 16 vCPUs (AMD EPYC).", "rev-vdW-DF2 relaxation of a slab in our DFT code (80 atoms): 67 s on 16 vCPUs (Intel Xeon).", "rev-vdW-DF2 single point on a slab in our DFT code, with a search for lower electronic states, 3 runs (80 to 87 atoms): 26 to 531 s each on 16 vCPUs (AMD EPYC, Intel Xeon).", "r²SCAN+rVV10 single point on a slab in our DFT code, with a search for lower electronic states, 2 runs (80 to 87 atoms): 309 to 407 s each on 16 vCPUs (Intel Xeon).", "optB88-vdW single point on a slab in our DFT code, with a search for lower electronic states, 2 runs (80 to 87 atoms): 98 to 142 s each on 16 vCPUs (Intel Xeon).", "RPBE single point on a slab in our DFT code, with a search for lower electronic states, 2 runs (80 to 87 atoms): 41 to 82 s each on 16 vCPUs (Intel Xeon).", "searches for saddles and their ends with a learned potential, and not DFT (87 atoms): 11 s on one shared H100.", "rev-vdW-DF2 force constants of an adsorbate by finite differences in our DFT code, 2 runs (87 atoms): 480 to 802 s each on 16 vCPUs (AMD EPYC, Intel Xeon)."]}